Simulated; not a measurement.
{"formula": "La2Ni2Ge", "space_group": "C2/c", "property": "relaxed structure and formation energy", "method": {"name": "r²SCAN", "program": "dft", "known_error": "On alloys and other crystals with few anions or none in our tests, it missed measured formation enthalpies by 0.05 eV per atom and volumes by 1.5% on average. Its competing phases and elements may have used any of our builds. Put on one zero, their energies agreed within 0.13 meV per atom in nine of ten, but about one magnetic run in fifty ended in another state."}, "notes": ["A learned potential took the relaxation's first steps, and DFT finished it. No distortion of lower symmetry was looked for, except any that an order of spins or orbitals brings, so the crystal may be unstable against one.", "The hull is built from a list of measured and predicted phases of these elements, in the same method. Most of those were relaxed by a learned potential and then loosely by DFT, which in a few left the potential's cell as it was.", "In our tests the cohesive energies of 22 transition metals missed by 0.4 eV per atom on average, and a compound carries its elements' errors in proportion.", "The states at the Fermi level are averaged over about 0.1 eV.", "The formation energy is relative to double hcp La, ferromagnetic fcc Ni and diamond Ge."], "values": {"formation_energy_eV_per_atom": -0.537, "energy_above_hull_meV_per_atom": 59, "cohesive_energy_eV_per_atom": 4.75, "band_gap_eV": 0.0, "states_at_fermi_level_per_eV_per_atom": 0.4, "unenhanced_sommerfeld_coefficient_mJ_per_K2_per_mol_of_atoms": 0.95, "density_g_per_cm3": 7.7, "volume_Å3_per_atom": 20.19, "magnetic_order": "none", "dimensions_of_bonding": 3, "is_polar": false, "nearest_neighbours_Å": {"Ni–Ge": 2.57, "La–Ni": 2.84}, "neighbours": {"La": "6 Ni at 2.84 to 3.12 Å, 4 Ge (1 at 3.22, 2 at 3.28 and 1 at 3.31 Å) and 5 La at 3.50 to 3.66 Å", "Ni": "2 Ge at 2.57 and 2.67 Å, 2 Ni at 2.59 and 2.89 Å and 6 La at 2.84 to 3.12 Å", "Ge": "4 Ni (2 at 2.57 and 2 at 2.67 Å) and 8 La (2 at 3.22, 4 at 3.28 and 2 at 3.31 Å) [distorted icosahedron]"}, "lowest_mixture_of_other_formulas": [{"formula": "La4Ge3", "space_group": "I-43d", "share_of_atoms": 0.467, "formation_energy_eV_per_atom": -0.974, "structure_is_by_analogy": true}, {"formula": "La2Ni7", "space_group": "P6_3/mmc", "share_of_atoms": 0.353, "formation_energy_eV_per_atom": -0.257, "structure_is_from": "the Materials Project"}, {"formula": "La7Ni16", "space_group": "I-42m", "share_of_atoms": 0.18, "formation_energy_eV_per_atom": -0.278, "structure_is_from": "the Materials Project"}], "energy_above_that_mixture_meV_per_atom": 59}, "structure": {"cell": {"a": 9.475, "b": 5.498, "c": 8.064, "beta": 106.05}, "sites": [["La", "8f", 0.1467, 0.1536, 0.1494], ["Ni", "8f", 0.1321, 0.3703, 0.4976], ["Ge", "4e", 0, 0.6536, 0.25]], "relaxed_in": "r²SCAN", "before_relaxation": {"source": "a calculated one from the Alexandria database", "space_group": "C2/c", "cell": {"a": 9.553, "b": 5.531, "c": 8.048, "beta": 105.66}, "sites": [["La", "8f", 0.1467, 0.1523, 0.1493], ["Ni", "8f", 0.1336, 0.3692, 0.4978], ["Ge", "4e", 0, 0.6531, 0.25]]}}, "notes_on_the_results": {"notes": ["Another structure of this formula, one from Alexandria in space group Immm, lies 5 meV per atom below the crystal, which counts as a tie, and has nearly the same volume.", "No lower state came from starting with parallel or opposed spins."]}, "run_times": {"relaxation_and_ground_state": ["The learned potential PET-OMat, first guess at the structure, which DFT may not use (10 atoms): 12 s on 4 vCPUs (Intel Xeon).", "r²SCAN single point, 2 runs (10 atoms): 24 s (192 k-points, light settings) and 34 s (63 k-points, spin-polarised) on 4 vCPUs (Intel Xeon).", "r²SCAN single point, 9 runs: from 10 s (20 atoms, 96 k-points, spin-polarised, light settings) to 34 s (10 atoms, 192 k-points, spin-polarised, light settings) on 16 vCPUs, summing to 3.1 min.", "r²SCAN relaxation (10 atoms, 196 k-points, 6 steps): 23 s on 16 vCPUs (Intel Xeon).", "r²SCAN single point with band energies (10 atoms, 245 k-points, bands at 297 k-points): 11 s on 16 vCPUs (AMD EPYC).", "Together these used 63 vCPU-minutes."]}}